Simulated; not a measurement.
{"material": "amorphous Sn₆₀Zn₂₂In₁₂Zr₆ oxide", "family": "amorphous oxide semiconductors", "design": {"base": "Sn", "second": "Zn", "second_percent": 22, "third": "Zr", "third_percent": 6, "fourth": "In", "fourth_percent": 12}, "nominal_atomic_percent": {"In": 4.41, "O": 63.24, "Sn": 22.06, "Zn": 8.09, "Zr": 2.21}, "method": "One cell of this glass, which learned potentials quenched from the melt and DFT then relaxed. One cell's values scatter about the glass's. Springs kept the hot anions from pairing. So fast a quench leaves more disorder than a real glass has, and the composition may really crystallise or unmix. VASP then calculated the cells in r²SCAN+rVV10 at one k-point, without spin. A cell counts as relaxed if no force is over 0.15 eV/Å. A learned potential proposes how the ions follow a strain or a field, and directions in which it slides are pinned. That can leave one cell's modulus a fifth too high. The moduli are Voigt's averages, an upper bound. Neighbours are counted within 1.32 times the cation's usual distance to its three nearest anions, and their means are over the cations. The mean bond length averages each kind of bond's median. The formation energy is from the elements' crystals and molecules, whose runs had their own cutoff and k-meshes, with no correction. The electrons' responses are plain r²SCAN's. ε∞ is from our DFT code, by perturbation theory on a 3×3×3 mesh, with the cells as VASP had relaxed them. The ions' part of κ is VASP's, with Born charges from a finite field at one k-point. The spectrum is VASP's, of independent electrons on a 3×3×3 mesh, with the empty bands raised by HSE06's shift. Tauc's line is fitted where α is 30,000 to 200,000 per cm, and no gap is given where it ends well below the cells' lowest transitions. The index is at 633 nm, from our DFT code's ε∞, with that spectrum's dispersion.", "check_against_measurements": {"summary": "Against measurements on dense films and bulk glasses of oxides and oxynitrides, this method's mean error, and its root-mean-square error in a change, were: density 1% low and 5% (45 cases); Young's modulus 18% low and 21% (29 cases); index 1% high and 3% (34 cases); dielectric constant κ 3% low and 37% (76 cases); Tauc gap 13% low and 23% (31 cases, and 1 with no value). Over amorphous materials of all sorts, they were 1% high and 2% for 50 bond lengths, and 1% high and 13% for 53 coordination numbers. No formation energy or thermal conductivity was compared. Those cases had ε∞ from VASP's finite field at one k-point, so the index and κ with our DFT code's ε∞ haven't been compared with measurements.", "properties": {"density": {"bar": "met", "least_change_taken_as_resolved": "12%"}, "Young's modulus": {"bar": "missed, with an error in a change of 21% (23% among films), against a bar of 11% and 64% for predicting no change", "least_change_taken_as_resolved": "26%"}, "refractive index": {"bar": "missed, with an error in a change of 4.1% among films, against a bar of 3.5% and 19% for predicting no change", "least_change_taken_as_resolved": "7%"}, "dielectric constant κ": {"bar": "missed, with an error in a change of 37% (45% among films), against a bar of 15% and 90% for predicting no change", "least_change_taken_as_resolved": "57%"}, "mean bond length": {"bar": "missed, with an error in a change of 2.7% among films, against a bar of 2% and 22% for predicting no change", "least_change_taken_as_resolved": "4%"}, "mean coordination number": {"bar": "missed, with an error in a change of 13% (15% among films), against a bar of 10% and 69% for predicting no change", "least_change_taken_as_resolved": "17%"}}}, "atoms_in_the_cell": {"In": 4, "O": 62, "Sn": 22, "Zn": 8, "Zr": 2}, "density_g_per_cm3": 6.5, "youngs_modulus_gpa": 143.863, "mean_coordination": 5.611, "mean_bond_length_angstrom": 2.081, "formation_energy_ev_per_atom": -1.86, "static_dielectric_constant": 14.765, "refractive_index": 2.129, "bulk_modulus_gpa": 129.278, "shear_modulus_gpa": 54.72, "electronic_dielectric_constant": 4.331, "hse06_gap_between_levels_at_gamma_ev": 2.546, "failures": [], "structure_from_the_learned_potential": {"cubic_cell_side_angstrom": 10.706, "positions_angstrom": {"In": [[2.381, 9.052, 7.541], [3.447, 10.519, 1.812], [10.289, 5.046, 4.477], [4.881, 4.097, 8.627]], "O": [[8.559, 8.018, 5.877], [6.536, 5.246, 10.618], [9.907, 3.032, 4.358], [2.108, 0.322, 0.137], [4.012, 8.317, 6.55], [10.208, 1.161, 1.748], [3.993, 2.603, 7.316], [8.208, 5.41, 4.256], [0.864, 2.399, 8.613], [7.358, 10.478, 1.427], [0.29, 6.849, 5.196], [9.223, 2.331, 7.241], [7.353, 0.452, 6.467], [0.877, 4.318, 6.476], [6.829, 2.863, 5.586], [8.928, 8.152, 8.458], [9.015, 5.899, 0.103], [3.811, 5.393, 10.197], [6.351, 2.476, 8.36], [7.467, 8.293, 10.585], [9.317, 5.759, 7.703], [6.314, 8.789, 5.169], [4.516, 1.608, 2.424], [5.044, 8.043, 0.428], [8.913, 3.617, 9.581], [1.903, 1.476, 5.568], [4.795, 10.645, 0.056], [2.313, 0.336, 8.016], [1.922, 3.523, 3.672], [0.332, 9.37, 9.196], [0.875, 4.926, 9.481], [1.952, 0.893, 3.09], [4.437, 3.665, 4.578], [1.31, 7.159, 7.603], [2.839, 6.614, 4.457], [2.923, 8.359, 9.472], [3.97, 2.721, 10.047], [6.212, 6.779, 2.518], [4.582, 0.644, 5.172], [1.255, 3.326, 0.946], [7.465, 10.524, 9.172], [3.484, 5.611, 7.612], [9.709, 4.021, 1.845], [8.108, 8.521, 3.037], [4.027, 4.809, 1.989], [0.453, 9.605, 6.593], [5.841, 6.073, 5.183], [4.936, 10.661, 8.129], [7.3, 2.291, 0.353], [6.348, 5.464, 8.021], [0.549, 6.003, 2.675], [6.322, 8.018, 8.155], [4.952, 9.484, 2.892], [1.252, 6.935, 0.169], [7.771, 1.09, 3.53], [2.498, 9.257, 4.558], [0.113, 9.195, 3.549], [2.31, 8.705, 1.876], [9.827, 0.436, 4.62], [6.769, 3.627, 2.491], [9.716, 0.814, 9.676], [10.096, 9.282, 0.974]], "Sn": [[9.081, 9.519, 9.967], [2.347, 6.356, 9.202], [5.056, 6.102, 0.958], [1.349, 8.978, 0.138], [8.06, 1.828, 9.074], [6.363, 4.335, 4.353], [1.427, 7.68, 3.484], [7.38, 7.244, 4.438], [0.404, 2.595, 2.729], [10.343, 3.994, 8.1], [5.603, 1.455, 6.777], [5.786, 9.339, 9.541], [3.598, 0.924, 9.386], [8.538, 1.778, 5.365], [0.997, 10.554, 4.835], [0.167, 5.334, 0.729], [4.473, 9.296, 4.869], [3.331, 2.031, 4.177], [10.17, 7.617, 6.933], [8.003, 4.159, 0.783], [6.506, 1.556, 2.056], [6.518, 8.662, 1.777]], "Zn": [[0.54, 1.708, 10.611], [0.344, 0.464, 8.135], [3.253, 4.987, 3.691], [2.065, 2.69, 7.058], [3.127, 3.707, 0.707], [7.339, 9.245, 6.831], [5.136, 6.728, 6.979], [2.109, 5.9, 6.17]], "Zr": [[9.225, 10.306, 2.718], [7.758, 6.44, 9.05]]}}, "structure_relaxed_by_dft": {"cubic_cell_side_angstrom": 10.68, "positions_angstrom": {"In": [[2.376, 9.032, 7.524], [3.435, 10.49, 1.811], [10.269, 5.03, 4.47], [4.863, 4.09, 8.607]], "O": [[8.54, 7.99, 5.861], [6.512, 5.226, 10.591], [9.871, 3.018, 4.347], [2.101, 0.319, 0.14], [4.007, 8.299, 6.537], [10.181, 1.152, 1.726], [3.995, 2.619, 7.272], [8.196, 5.394, 4.25], [0.862, 2.402, 8.593], [7.342, 10.452, 1.421], [0.295, 6.845, 5.173], [9.178, 2.34, 7.23], [7.343, 0.449, 6.457], [0.872, 4.317, 6.445], [6.808, 2.858, 5.564], [8.907, 8.123, 8.442], [8.987, 5.898, 0.126], [3.796, 5.379, 10.173], [6.331, 2.477, 8.345], [7.457, 8.259, 10.57], [9.289, 5.744, 7.678], [6.311, 8.78, 5.151], [4.495, 1.611, 2.414], [5.022, 8.024, 0.421], [8.89, 3.615, 9.57], [1.902, 1.475, 5.56], [4.794, 10.626, 0.07], [2.309, 0.34, 7.998], [1.918, 3.52, 3.658], [0.334, 9.335, 9.173], [0.851, 4.925, 9.451], [1.939, 0.892, 3.077], [4.43, 3.661, 4.567], [1.312, 7.139, 7.585], [2.857, 6.623, 4.434], [2.932, 8.337, 9.452], [3.97, 2.711, 10.028], [6.197, 6.742, 2.509], [4.571, 0.641, 5.154], [1.249, 3.328, 0.945], [7.434, 10.491, 9.153], [3.475, 5.586, 7.593], [9.675, 4.007, 1.846], [8.097, 8.48, 3.015], [4.036, 4.785, 1.993], [0.436, 9.591, 6.588], [5.826, 6.068, 5.175], [4.926, 10.642, 8.106], [7.272, 2.287, 0.348], [6.335, 5.438, 8.001], [0.545, 5.983, 2.667], [6.31, 7.99, 8.139], [4.942, 9.445, 2.877], [1.256, 6.914, 0.176], [7.737, 1.081, 3.523], [2.494, 9.242, 4.546], [0.111, 9.171, 3.532], [2.319, 8.668, 1.875], [9.79, 0.423, 4.603], [6.754, 3.62, 2.482], [9.685, 0.804, 9.648], [10.07, 9.242, 0.974]], "Sn": [[9.058, 9.49, 9.943], [2.338, 6.335, 9.177], [5.037, 6.087, 0.951], [1.349, 8.951, 0.142], [8.031, 1.822, 9.062], [6.348, 4.337, 4.335], [1.42, 7.661, 3.477], [7.365, 7.228, 4.425], [0.396, 2.585, 2.717], [10.308, 3.983, 8.069], [5.594, 1.458, 6.754], [5.761, 9.313, 9.514], [3.588, 0.917, 9.371], [8.514, 1.773, 5.353], [0.992, 10.532, 4.828], [0.163, 5.316, 0.726], [4.47, 9.274, 4.856], [3.321, 2.033, 4.169], [10.147, 7.592, 6.917], [7.978, 4.152, 0.788], [6.481, 1.552, 2.046], [6.504, 8.631, 1.768]], "Zn": [[0.546, 1.711, 10.57], [0.336, 0.472, 8.1], [3.235, 4.982, 3.679], [2.067, 2.704, 7.041], [3.127, 3.68, 0.727], [7.331, 9.219, 6.834], [5.117, 6.706, 6.961], [2.123, 5.897, 6.145]], "Zr": [[9.201, 10.273, 2.708], [7.741, 6.414, 9.032]]}}, "run_times": ["r²SCAN response to a field in our DFT code, 4 runs (98 to 103 atoms): 26 to 35 s each on one H100."]}